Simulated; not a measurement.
{"formula": "HgPaF6", "space_group": "Fm-3m", "property": "relaxed structure and formation energy", "method": {"name": "r²SCAN", "program": "dft", "known_error": "On compounds of Pa to Cm in our tests, with or without rVV10, it missed over 50 measured formation enthalpies by 0.07 to 0.08 eV per atom and 147 volumes by 2.2% on average. Its competing phases and elements may have used any of our builds. Put on one zero, their energies agreed within 0.13 meV per atom in nine of ten, but about one magnetic run in fifty ended in another state."}, "notes": ["A learned potential took the relaxation's first steps, and DFT finished it. No distortion of lower symmetry was looked for, except any that an order of spins or orbitals brings, so the crystal may be unstable against one.", "The values with spin–orbit coupling rest on a further run, with no atom moved and the spins started along c. All the others leave it out. With Pa to Cm we haven't tested the coupling's effect on the formation energy against measurement, and it can differ much between functionals and between programs.", "The hull is built from a list of measured and predicted phases of these elements, in the same method. Most of those were relaxed by a learned potential and then loosely by DFT, which in a few left the potential's cell as it was.", "In our tests the cohesive energies of Th to Cm missed by up to 1 eV per atom.", "Our list of phases has no other structure of this formula, so none was compared.", "Few compounds of Pa have been made, so a missing competing phase is likelier than usual.", "Protactinium has no stable isotope, so this crystal is radioactive.", "r²SCAN can choose the wrong magnetic order, or give one to a crystal that really has none."], "caution": "Some of these results are doubtful; see the notes after them.", "structure": {"cell": {"a": 9.469}, "sites": [["Hg", "4a", 0, 0, 0], ["Pa", "4b", 0.5, 0.5, 0.5], ["F", "24e", 0.2778, 0, 0]], "relaxed_in": "r²SCAN", "before_relaxation": {"source": "a calculated one from the Alexandria database", "space_group": "Fm-3m", "cell": {"a": 9.554}, "sites": [["Hg", "4a", 0, 0, 0], ["Pa", "4b", 0.5, 0.5, 0.5], ["F", "24e", 0.2786, 0, 0]]}}, "values": {"formation_energy_eV_per_atom": -3.189, "energy_above_hull_meV_per_atom": 179, "cohesive_energy_eV_per_atom": 4.7, "band_gap_eV": 0.84, "gap_is_direct": false, "least_direct_gap_eV": 1.61, "density_g_per_cm3": 4.27, "volume_Å3_per_atom": 26.53, "magnetic_order": "ferromagnetic", "kind_of_order_is_decided_in_this_method": false, "net_moment_μB_per_formula_unit": 1.0, "formation_energy_with_spin_orbit_eV_per_atom": -3.193, "band_gap_with_spin_orbit_eV": 0.83, "dimensions_of_bonding": 3, "is_polar": false, "nearest_neighbours_Å": {"Pa–F": 2.1, "Hg–F": 2.63}, "neighbours": {"Hg": "6 F at 2.63 Å [HgF₆ octahedron]", "Pa": "6 F at 2.10 Å [PaF₆ octahedron]", "F": "1 Pa at 2.10 Å and 1 Hg at 2.63 Å"}, "lowest_mixture_of_other_formulas": [{"formula": "Hg2PaF7", "space_group": "Cm", "share_of_atoms": 0.625, "formation_energy_eV_per_atom": -2.971, "structure_is_by_analogy": true}, {"formula": "PaF5", "space_group": "I-42d", "share_of_atoms": 0.375, "formation_energy_eV_per_atom": -4.028, "structure_is_from": "our own calculations"}], "energy_above_that_mixture_meV_per_atom": 179}, "notes_on_the_results": {"notes": ["The lowest orders that were compared lie within 1 meV per magnetic atom of each other, so in this method the crystal would order only below about 10 K, if at all, unless other pairs of spins couple more strongly.", "Through its 6 F, Hg shares corners with 6 Pa. Through its 6 F, Pa shares corners with 6 Hg.", "The formation energy is relative to solid Hg, tetragonal Pa and F₂ molecules.", "The magnetic order is undecided, since the lowest states are too close to rank with confidence.", "The gap depends on the order: in r²SCAN and on the same k-points, another state, with opposed spins and no net moment, has a gap that is 0.08 eV wider.", "The band gap runs from the top of the valence bands at L in the majority spin to the bottom of the conduction bands at X in the other. The least direct gap within one spin lies at L.", "At its size, the gap in r²SCAN is typically 20 to 40% too narrow, by our tests, and can be under half the real one."]}, "run_times": {"relaxation_and_ground_state": ["The learned potential PET-MAD, first guess at the structure, which DFT may not use (8 atoms): 9 s on 4 vCPUs (Intel Xeon).", "r²SCAN single point, 8 runs: from 7 s (8 atoms, 5×5×5 k-mesh, light settings) to 22 s (16 atoms, 54 k-points, spin-polarised, light settings) on 4 vCPUs (Intel Xeon), summing to 94 s.", "r²SCAN relaxation (8 atoms, 5×5×5 k-mesh, spin-polarised, 6 steps): 22 s on 4 vCPUs (Intel Xeon).", "r²SCAN relaxation, 2 runs (spin-polarised, 2 steps): 6 s (8 atoms, 6×6×6 k-mesh) and 13 s (16 atoms, 108 k-points) on 16 vCPUs (Intel Xeon).", "r²SCAN single point with band energies, 3 runs (8 atoms, spin-polarised): from 9 s (4×4×4 k-mesh, bands at 11 k-points) to 22 s (6×6×6 k-mesh, bands at 6 k-points) on 4 vCPUs (Intel Xeon), summing to 45 s.", "r²SCAN+SOC single point with band energies (8 atoms, 4×4×4 k-mesh, bands at 11 k-points): 23 s on 4 vCPUs (Intel Xeon).", "Together these used 18 vCPU-minutes."]}}